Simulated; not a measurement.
{"formula": "LaBi", "space_group": "Fm-3m", "property": "phonon-limited electrical resistivity", "method": {"name": "An attempt at harmonic phonons and their coupling to the electrons by linear response in r²SCAN, without spin–orbit coupling, and then at the Boltzmann equation, whose result our own script scales to the converged plasma energy", "program": "dft"}, "notes": ["Spin–orbit coupling is left out, which may matter with Bi.", "The second relaxation and the linear response have no dispersion forces."], "caution": "Some of these results are doubtful; see the notes after them.", "structure": {"cell": {"a": 6.626}, "sites": [["La", "4a", 0, 0, 0], ["Bi", "4b", 0.5, 0.5, 0.5]], "relaxed_in": "r²SCAN+rVV10", "starting_structure": "a calculated one from the Materials Project"}, "values": {"resistivity_300K_microohm_cm": null}, "measured": ["The measured resistivity is 49.5 μΩ cm, at 300 K, by electrical transport measurement, on a single crystal (Kumar et al., arXiv:1601.07494, 2016).", "A measured resistivity includes scattering by defects, and in a magnet by spins."], "ground_state": {"method": "r²SCAN+rVV10", "program": "dft", "energy_above_hull_meV_per_atom": 0, "magnetic_order": "none"}, "notes_on_the_results": {"notes": ["No value is given. It is a semimetal or a poor metal, with a plasma energy of 0.8 eV in r²SCAN, whose few carriers depend too much on the functional and the mesh.", "The run's numbers follow all the same. They may be far off.", "The DFT code relaxed the crystal again in r²SCAN, where its volume is 1.7% larger. Linear response gave its harmonic phonons and their coupling to the electrons, on a mesh that stands for a supercell 14 Å wide. The electrons' smearing of 0.4 eV, with which the phonons were calculated, can hide a weak charge-density wave. For the sums over the Fermi surface, the phonons and their coupling were interpolated onto a much denser mesh.", "By the Boltzmann equation, phonons give a perfect crystal 76.8 μΩ cm at 300 K.", "Carriers, in r²SCAN: a plasma energy of 0.80 eV, 0.07 states per eV per atom at the Fermi level, and a root mean square speed of 0.37 × 10⁶ m/s. The density of states is averaged over much less than 0.1 eV, and a mean over that range differs from it.", "Scattering: λ = 0.05, and λ_tr = 0.05 with each collision counted by how much it turns the current. Half of λ_tr comes from phonons under 13.6 meV. The lifetime, by Drude's formula, is 99.7 fs.", "In μΩ cm, the resistivity is 1207 λ_tr over the square of the plasma energy in eV, times 0.98 for how fully 300 K excites the phonons, and times 0.84 for the rest: the current favours the states that scatter least, and the bands change within kT of the Fermi level. With only the temperature and the phonons' excitation changed, as in Ziman's formula, it rises by 0.345% per K at 300 K, and falls to 16 μΩ cm at 77 K, where that formula errs high. Half of the resistivity at 77 K comes from phonons under 13.5 meV.", "The mean free path, weighted by the current, is 43.2 nm. A square wire 8 nm wide along an edge of the cubic cell would have 372 μΩ cm, if its walls scatter every electron diffusely. Wires in other directions may differ: in our two tests on cubic metals, they gave up to 7% more in NiAl, and about twice as much in ReO₃.", "By Drude's formula, the resistivity is scaled from the plasma energy on the Fermi surface's mesh to the converged one. The mean free path isn't scaled, and its change with the mesh isn't given. With an eighth of the points on the mesh for the Fermi surface, the resistivity comes out 13% lower, and the wire's differs by 21%. That is usually mostly the coarser mesh's own error, and no error bar. The density of states on the mesh for the Fermi surface is 10% below the converged one, so λ is probably about as much too low. The figure that is given for the states at the Fermi level is the converged one, and not the mesh's. The phonons' own mesh wasn't refined. The phonons were calculated directly at none of the wavevectors that would double the primitive cell, so an instability there could be missed. Correcting the interpolated phonons on a finer mesh of k-points moves λ by 16%, so it is rougher than usual.", "The remaining notes are on the crystal's structure and ground state.", "Spin–orbit coupling takes the ground state's density of states at the Fermi level from 0.08 to 0.16 per eV per atom."], "on_the_method": {"known_error": "In our tests it gave 0.35 to 1.6 times the measured resistivities of 37 compounds, and typically 0.85 times. Those runs had passed the checks that this one failed."}}, "run_times": {"this_property": ["r²SCAN single point (2 atoms, 5×5×5 k-mesh): 5 s on 4 vCPUs (AMD EPYC).", "r²SCAN relaxation, 2 runs (2 atoms): 8 s (11×11×11 k-mesh, 4 steps) and 9 s (14×14×14 k-mesh, 2 steps) on 4 vCPUs (AMD EPYC).", "r²SCAN DFPT electron–phonon coupling with its ground state, Boltzmann resistivity and Eliashberg equations (2 atoms, 9×9×9 k-mesh, 3×3×3 q-mesh, 26×26×26 fine k- and q-mesh): 5.0 min on 16 vCPUs (AMD EPYC).", "Together these used 82 vCPU-minutes."]}}